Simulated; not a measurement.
{"formula": "InSbSe", "space_group": "Cm", "property": "Mössbauer parameters", "of": {"nucleus": "121Sb"}, "method": {"name": "r²SCAN+rVV10", "program": "dft", "known_error": "In our tests its isomer shifts missed 16 measured ones by 0.5 mm/s on average, and its quadrupole couplings missed 83 measured ones of various elements, three of them Sb's, by 10% in the median."}, "notes": ["The parameters are for atoms at rest. Velocities are for the γ ray of 37.13 keV. The coupling is eQVzz, for the ground level's tabulated quadrupole moment Q of −543 mb (Stone, IAEA, INDC(NDS)-0833, 2021). A site's number counts its element's sites in the structure's order.", "The isomer shift is against InSb, from the density at the nucleus by a straight line that is fitted to the measured shifts of 16 sites. In our tests that line put InSb itself at +0.47 mm/s, and not at zero. How well it ranks similar crystals hasn't been tested.", "Spin–orbit coupling is left out, which can move the gradients at and beside In and Sb. In our tests it moved some heavy elements' by next to nothing, and Bi's in Bi₂Se₃ by over half.", "The remaining notes are on the crystal's structure and ground state.", "The gap in r²SCAN+rVV10 is typically 20 to 30% too narrow, by our tests."], "structure": {"cell": {"a": 15.952, "b": 4.063, "c": 6.801, "beta": 114.14}, "sites": [["In", "2a", 0, 0, 0], ["In", "2a", 0.4903, 0, 0.4518], ["Sb", "2a", 0.1882, 0, 0.2714], ["Sb", "2a", 0.6816, 0, 0.5589], ["Se", "2a", 0.4206, 0, 0.7426], ["Se", "2a", 0.8943, 0, 0.2162]], "relaxed_in": "r²SCAN+rVV10", "starting_structure": "a calculated one from the Alexandria database"}, "values": {"sites": {"Sb1": {"isomer_shift_mm_per_s": -2.36, "quadrupole_coupling_mm_per_s": 7.46, "Vzz_1e21_V_per_m2": -17.0, "asymmetry": 0.27, "Vzz_axis": "along a"}, "Sb2": {"isomer_shift_mm_per_s": -2.19, "quadrupole_coupling_mm_per_s": 7.22, "Vzz_1e21_V_per_m2": -16.5, "asymmetry": 0.23, "Vzz_axis": "at 42° to its shortest bond (to In)"}}, "mean_isomer_shift_mm_per_s": -2.27}, "ground_state": {"method": "r²SCAN+rVV10", "program": "dft", "energy_above_hull_meV_per_atom": 29, "magnetic_order": "none"}, "notes_on_the_results": {"notes": ["By Löwdin's projections, Sb1's valence shell holds 1.74 s and 3.19 p electrons, of which the p orbital along the axis of Vzz holds 1.23 electrons, and the two across it 0.98 each on average; Sb2's valence shell holds 1.74 s and 3.22 p electrons, of which the p orbital along the axis of Vzz holds 1.25 electrons, and the two across it 0.98 each on average. These counts move charge from anions to cations, so they compare only between sites with like neighbours, and to about 0.03 electron. In our tests such counts followed large changes of a gradient, but not always those of about 10%. In a few test crystals an s electron was worth about −19 mm/s of shift, and a p electron +1."]}, "run_times": {"this_property": ["r²SCAN+rVV10 single point with electric field gradients (6 atoms, 192 k-points): 25 s on 4 vCPUs (AMD EPYC).", "r²SCAN+rVV10 single point (6 atoms, 192 k-points): 27 s on 4 vCPUs (AMD EPYC).", "Together these used 3.5 vCPU-minutes."]}}